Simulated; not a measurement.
{"formula": "ZnTiF6", "space_group": "R-3", "property": "point defect", "of": {"defect": "Ta on Ti's site"}, "method": {"name": "HSE06 supercell at one k-point, with the atoms held where r²SCAN left them after a search in PBEsol, and corrected for its size", "program": "VASP 6.6.1, with our DFT code for the band gap and the permittivities, and pydefect 0.10.1 for the correction"}, "notes": ["Charges from +1 to −1 were calculated, in a supercell of 64 atoms whose images lie 10.3 Å apart. There, at one mean-value k-point, away from Γ, VASP relaxed ten defect structures with PBEsol, and then, with r²SCAN, the best at each charge that the defect held. A relaxation stops, often at its first step in the second functional, once it is predicted to gain under 4 meV more in the first or 8 meV in the second, and that gain is counted. One that runs out of steps may have up to 50 meV left. The size correction (after Kumagai and Oba) uses a static permittivity of 8.3 to 9.2 by axis.", "Only the nearest neighbours are listed, so longer bonds may be left out.", "Spin–orbit coupling is left out, though it is strong in the 5d shell of Ta, so any level or spin that involves that shell is less sure.", "The remaining notes are on the crystal's structure and ground state.", "The gap of a halide in r²SCAN is typically 25 to 35% too narrow, by our tests."], "caution": "Some of these results are doubtful; see the notes after them.", "values": {"host_band_gap_eV": 6.54, "stable_charges": [1, 0], "further_charges_may_be_stable": true, "transition_levels": [{"charges": "+1/0", "above_valence_band_eV": 5.67, "below_conduction_band_eV": 0.87}]}, "structure": {"cell": {"a": 5.147, "c": 13.513}, "sites": [["Zn", "3a", 0, 0, 0], ["Ti", "3b", 0, 0, 0.5], ["F", "18f", 0.0135, 0.4004, 0.2468]], "relaxed_in": "r²SCAN", "starting_structure": "a calculated one from the Materials Project"}, "ground_state": {"method": "r²SCAN", "program": "our DFT code", "energy_above_hull_meV_per_atom": 0, "magnetic_order": "none"}, "notes_on_the_results": {"notes": ["VASP then ran HSE06 on two of the defect's structures and on the perfect cell, with the atoms held. Those are the states that were stable in r²SCAN or might become so, with any other spin that lay lowest in PBEsol but that neither of the two could hold, and the hybrid hasn't tested any other charge. The valence-band top is the perfect cell's highest level, moved by r²SCAN's step from its k-point to the true top, and the gap of 6.5 eV is HSE06's by our DFT code.", "As the Fermi level rises through the gap, the defect's charge goes from +1 to 0. (+1/0) lies 5.67 eV above the valence-band top and 0.87 eV below the conduction-band bottom. No negative state was found to be stable in the gap (but no starting structure put a second electron into the first one's distortion).", "Counting from the valence-band top, the study from r²SCAN's energies, in the same gap, has (+1/0) at 4.91 eV. That study's energy at a charge of 0 isn't plain r²SCAN's, whose self-interaction tends to spread a carrier. The trapped electron's energy is taken from its orbital, as calculated in the same structure without that carrier.", "At a charge of +1, it has 6 F at 1.91 Å, where Ti had 6 F at 1.87 Å. At a charge of 0, with one unpaired electron and 94% of the atoms' spin on one Ti, it has 6 F at 1.91 Å, where Ti had 6 F at 1.87 Å.", "At a charge of 0 a carrier has a wide orbital, which in so small a cell gains up to 0.16 eV too much by exchange with itself, so it may be bound that much less. With self-interaction taken out, the study in r²SCAN traps an electron 1.64 eV from the conduction-band bottom, at a charge of 0. Methods can differ by half an eV or more on such a carrier, even on one structure.", "Where Ta has a partly filled d or f shell, its levels are less sure, since its structures and spins come from semilocal functionals, and a hybrid too can misplace such a shell. At a charge of −1 the extra electrons spread widely from each of the search's usual starting structures that settled in PBEsol, whose conduction band lies too low. A DX centre isn't ruled out.", "HSE06 often makes so wide a gap too narrow, by a few tenths of an eV or, in the widest, by over 2 eV, so levels may lie further from one edge or both than is given, and one just inside the true gap may be missed.", "The remaining notes are on the crystal's structure and ground state.", "An estimate puts this formula's other structure higher. It rests on a stored DFT result in ABINIT's r²SCAN, shifted by a fit to the scale of our DFT code's r²SCAN. Only the shift depends on a structure that a learned potential relaxed."], "on_the_method": {"known_error": "Twenty donors' levels were 0.13 eV from measured ones on average, but the eight deeper than 0.1 eV were 0.3 off and the worst 1.2."}}, "run_times": {"this_property": ["Our DFT code, r²SCAN single point (8 atoms, 98 k-points): 4 s on 4 vCPUs (AMD EPYC).", "Our DFT code, HSE06 single point (8 atoms, 4×4×4 k-mesh): 8 s on 16 vCPUs (AMD EPYC).", "Our DFT code, r²SCAN single point with band energies (8 atoms, 6×6×6 k-mesh, bands at 4 k-points): 6 s on 4 vCPUs (Intel Xeon).", "Our DFT code, r²SCAN DFPT Γ-point phonons, permittivity and Born charges with their ground state (8 atoms, 98 k-points, further k-points of its own for the field's response): 15 s on 16 vCPUs (AMD EPYC).", "pydefect, finite-size charge corrections, 15 runs: 2 to 3 s each on 4 vCPUs, summing to 35 s.", "Its runs, timed or not, include those on the perfect crystal, and the semilocal search for the defect's structures."]}}